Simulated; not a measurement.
{"series": "On ZnF₂(110), one Zn atom takes one dmae after another", "what_changes": "their number", "about": "These values are gathered from the members' own records, and the series may have further members that aren't given here. A pair of members is compared in the methods that have both. The methods disagree on it if two put it in opposite orders, each by more than any stated margin, and it's otherwise too close to tell if one is within that margin. Signs are counted likewise. A percentage is null where the mean size is within the margin. Agreement between methods doesn't show that they're right.", "quantities": [{"quantity": "the energy to take up the last ligand from its acid, in eV", "methods_and_checks": ["A model of a step in thermal atomic layer etching. Materials and reagents are varied systematically, so this pair needn't be a known or workable etch. Each value is the energy of its equation's right side less the left, so a large positive one is a very unfavourable step. What isn't in square brackets is a gas. Each gas is the one written molecule, though some would condense or form dimers, as those of Al and Ga do strongly. Plane-wave PAW DFT, with no zero-point terms. Learned potentials proposed the structures, r²SCAN+rVV10 converged them, and any other method is a single point on those. RPBE has no dispersion term, so can put a state that dispersion binds, as it does a large adsorbed molecule, far too high. This sort missed our check against the temperatures at which chlorosilanes and TiCl₄ begin to etch fluoride powders, which tests only an order. Over 17 cases, the energy of an atom's whole removal from one flat face in r²SCAN+rVV10 put 28 of 38 like pairs (74%) in the measured order, where the mark was 75% and chance gives 50%. Those cases rest on seven slabs, and no other ligand or sort of surface was tested. With two or more ligands on the atom, one search alone can miss a far lower form. "], "members": [{"member": "1", "note": "[surface] + Hdmae → [Zn with 1 dmae] + HF. dmae is 2-dimethylaminoethoxide.", "r²SCAN+rVV10": -1.21, "HSE06-D3(BJ)": -1.08, "rev-vdW-DF2": -1.07, "RPBE": 0.1, "ωB97M-V": -1.23}, {"member": "2", "note": "[Zn with 1 dmae] + Hdmae → [Zn with 2 dmae] + HF. dmae is 2-dimethylaminoethoxide. By a learned potential, the surface with 2 dmae on its Zn atom and 2 F fewer is metastable by about 0.2 eV.", "r²SCAN+rVV10": -0.65, "HSE06-D3(BJ)": -0.51, "rev-vdW-DF2": -0.51, "RPBE": 0.87, "ωB97M-V": -0.67}], "agreement": {"margin": 0.03, "all methods but RPBE": {"on_each_member's_sign": {"agree": 2, "disagree": 0}, "on_each_pair's_order": {"agree": 1, "disagree": 0}}, "all methods": {"on_each_member's_sign": {"agree": 0, "disagree": 2}, "on_each_pair's_order": {"agree": 1, "disagree": 0}}, "HSE06-D3(BJ) against r²SCAN+rVV10": {"on_each_member's_sign": {"agree": 2, "disagree": 0}, "on_each_pair's_order": {"agree": 1, "disagree": 0}, "mean_difference": 0.135, "mean_absolute_difference_as_percent_of_the_mean_size": 14.5, "mean_absolute_difference_in_changes_between_members_as_percent_of_their_mean_size": 1.8}, "rev-vdW-DF2 against r²SCAN+rVV10": {"on_each_member's_sign": {"agree": 2, "disagree": 0}, "on_each_pair's_order": {"agree": 1, "disagree": 0}, "mean_difference": 0.14, "mean_absolute_difference_as_percent_of_the_mean_size": 15.1, "mean_absolute_difference_in_changes_between_members_as_percent_of_their_mean_size": 0.0}, "ωB97M-V against r²SCAN+rVV10": {"on_each_member's_sign": {"agree": 2, "disagree": 0}, "on_each_pair's_order": {"agree": 1, "disagree": 0}, "mean_difference": -0.02, "mean_absolute_difference_as_percent_of_the_mean_size": 2.2, "mean_absolute_difference_in_changes_between_members_as_percent_of_their_mean_size": 0.0}, "RPBE against r²SCAN+rVV10": {"on_each_member's_sign": {"agree": 0, "disagree": 2}, "on_each_pair's_order": {"agree": 1, "disagree": 0}, "mean_difference": 1.42, "mean_absolute_difference_as_percent_of_the_mean_size": 152.2, "mean_absolute_difference_in_changes_between_members_as_percent_of_their_mean_size": 37.5}}}, {"quantity": "the energy for the atom to leave with its ligands, in eV", "methods_and_checks": ["A model of a step in thermal atomic layer etching. Materials and reagents are varied systematically, so this pair needn't be a known or workable etch. Each value is the energy of its equation's right side less the left, so a large positive one is a very unfavourable step. What isn't in square brackets is a gas. Each gas is the one written molecule, though some would condense or form dimers, as those of Al and Ga do strongly. Plane-wave PAW DFT, with no zero-point terms. Learned potentials proposed the structures, r²SCAN+rVV10 converged them, and any other method is a single point on those. RPBE has no dispersion term, so can put a state that dispersion binds, as it does a large adsorbed molecule, far too high. This sort missed our check against the temperatures at which chlorosilanes and TiCl₄ begin to etch fluoride powders, which tests only an order. Over 17 cases, the energy of an atom's whole removal from one flat face in r²SCAN+rVV10 put 28 of 38 like pairs (74%) in the measured order, where the mark was 75% and chance gives 50%. Those cases rest on seven slabs, and no other ligand or sort of surface was tested. With two or more ligands on the atom, one search alone can miss a far lower form. "], "members": [{"member": "1", "note": "[Zn with 1 dmae] → [vacancy] + ZnF(dmae). In r²SCAN+rVV10 the vacancy can heal by 0.7 eV.", "r²SCAN+rVV10": 4.89, "HSE06-D3(BJ)": 4.37, "rev-vdW-DF2": 3.91, "RPBE": 1.69, "ωB97M-V": 4.78}, {"member": "2", "note": "[Zn with 2 dmae] → [vacancy] + Zn(dmae)₂. By a learned potential, the surface with 2 dmae on its Zn atom and 2 F fewer is metastable by about 0.2 eV. In r²SCAN+rVV10 the vacancy can heal by 0.7 eV.", "r²SCAN+rVV10": 5.45, "HSE06-D3(BJ)": 4.85, "rev-vdW-DF2": 4.42, "RPBE": 1.18, "ωB97M-V": 5.39}], "agreement": {"margin": 0.03, "all methods but RPBE": {"on_each_member's_sign": {"agree": 2, "disagree": 0}, "on_each_pair's_order": {"agree": 1, "disagree": 0}}, "all methods": {"on_each_member's_sign": {"agree": 2, "disagree": 0}, "on_each_pair's_order": {"agree": 0, "disagree": 1}}, "HSE06-D3(BJ) against r²SCAN+rVV10": {"on_each_member's_sign": {"agree": 2, "disagree": 0}, "on_each_pair's_order": {"agree": 1, "disagree": 0}, "mean_difference": -0.56, "mean_absolute_difference_as_percent_of_the_mean_size": 10.8, "mean_absolute_difference_in_changes_between_members_as_percent_of_their_mean_size": 14.3}, "rev-vdW-DF2 against r²SCAN+rVV10": {"on_each_member's_sign": {"agree": 2, "disagree": 0}, "on_each_pair's_order": {"agree": 1, "disagree": 0}, "mean_difference": -1.0, "mean_absolute_difference_as_percent_of_the_mean_size": 19.4, "mean_absolute_difference_in_changes_between_members_as_percent_of_their_mean_size": 8.9}, "ωB97M-V against r²SCAN+rVV10": {"on_each_member's_sign": {"agree": 2, "disagree": 0}, "on_each_pair's_order": {"agree": 1, "disagree": 0}, "mean_difference": -0.085, "mean_absolute_difference_as_percent_of_the_mean_size": 1.6, "mean_absolute_difference_in_changes_between_members_as_percent_of_their_mean_size": 8.9}, "RPBE against r²SCAN+rVV10": {"on_each_member's_sign": {"agree": 2, "disagree": 0}, "on_each_pair's_order": {"agree": 0, "disagree": 1}, "mean_difference": -3.74, "mean_absolute_difference_as_percent_of_the_mean_size": 72.2, "mean_absolute_difference_in_changes_between_members_as_percent_of_their_mean_size": 191.1}}}, {"quantity": "the energy of the whole removal from this site, in eV", "methods_and_checks": ["A model of a step in thermal atomic layer etching. Materials and reagents are varied systematically, so this pair needn't be a known or workable etch. Each value is the energy of its equation's right side less the left, so a large positive one is a very unfavourable step. What isn't in square brackets is a gas. Each gas is the one written molecule, though some would condense or form dimers, as those of Al and Ga do strongly. Plane-wave PAW DFT, with no zero-point terms. Learned potentials proposed the structures, r²SCAN+rVV10 converged them, and any other method is a single point on those. RPBE has no dispersion term, so can put a state that dispersion binds, as it does a large adsorbed molecule, far too high. This sort missed our check against the temperatures at which chlorosilanes and TiCl₄ begin to etch fluoride powders, which tests only an order. Over 17 cases, the energy of an atom's whole removal from one flat face in r²SCAN+rVV10 put 28 of 38 like pairs (74%) in the measured order, where the mark was 75% and chance gives 50%. Those cases rest on seven slabs, and no other ligand or sort of surface was tested. With two or more ligands on the atom, one search alone can miss a far lower form. "], "members": [{"member": "1", "note": "[surface] + Hdmae → [vacancy] + ZnF(dmae) + HF. In r²SCAN+rVV10 the vacancy can heal by 0.7 eV.", "r²SCAN+rVV10": 3.67, "HSE06-D3(BJ)": 3.29, "rev-vdW-DF2": 2.83, "RPBE": 1.79, "ωB97M-V": 3.55}, {"member": "2", "note": "[surface] + 2 Hdmae → [vacancy] + Zn(dmae)₂ + 2 HF. In r²SCAN+rVV10 the vacancy can heal by 0.7 eV.", "r²SCAN+rVV10": 3.59, "HSE06-D3(BJ)": 3.25, "rev-vdW-DF2": 2.84, "RPBE": 2.15, "ωB97M-V": 3.5}], "agreement": {"margin": 0.03, "all methods but RPBE": {"on_each_member's_sign": {"agree": 2, "disagree": 0}, "on_each_pair's_order": {"agree": 0, "disagree": 0, "too_close_to_tell": 1}}, "all methods": {"on_each_member's_sign": {"agree": 2, "disagree": 0}, "on_each_pair's_order": {"agree": 0, "disagree": 1}}, "HSE06-D3(BJ) against r²SCAN+rVV10": {"on_each_member's_sign": {"agree": 2, "disagree": 0}, "on_each_pair's_order": {"agree": 1, "disagree": 0}, "mean_difference": -0.36, "mean_absolute_difference_as_percent_of_the_mean_size": 9.9, "mean_absolute_difference_in_changes_between_members_as_percent_of_their_mean_size": 50.0}, "rev-vdW-DF2 against r²SCAN+rVV10": {"on_each_member's_sign": {"agree": 2, "disagree": 0}, "on_each_pair's_order": {"agree": 0, "disagree": 0, "too_close_to_tell": 1}, "mean_difference": -0.795, "mean_absolute_difference_as_percent_of_the_mean_size": 21.9, "mean_absolute_difference_in_changes_between_members_as_percent_of_their_mean_size": 112.5}, "ωB97M-V against r²SCAN+rVV10": {"on_each_member's_sign": {"agree": 2, "disagree": 0}, "on_each_pair's_order": {"agree": 1, "disagree": 0}, "mean_difference": -0.105, "mean_absolute_difference_as_percent_of_the_mean_size": 2.9, "mean_absolute_difference_in_changes_between_members_as_percent_of_their_mean_size": 37.5}, "RPBE against r²SCAN+rVV10": {"on_each_member's_sign": {"agree": 2, "disagree": 0}, "on_each_pair's_order": {"agree": 0, "disagree": 1}, "mean_difference": -1.66, "mean_absolute_difference_as_percent_of_the_mean_size": 45.7, "mean_absolute_difference_in_changes_between_members_as_percent_of_their_mean_size": 550.0}}}, {"quantity": "the energy of the whole removal from the bulk crystal, in eV", "methods_and_checks": ["A model of a step in thermal atomic layer etching. Materials and reagents are varied systematically, so this pair needn't be a known or workable etch. Each value is the energy of its equation's right side less the left, so a large positive one is a very unfavourable step. What isn't in square brackets is a gas. Each gas is the one written molecule, though some would condense or form dimers, as those of Al and Ga do strongly. Plane-wave PAW DFT, with no zero-point terms. Learned potentials proposed the structures, r²SCAN+rVV10 converged them, and any other method is a single point on those. RPBE has no dispersion term, so can put a state that dispersion binds, as it does a large adsorbed molecule, far too high. This sort missed our check against the temperatures at which chlorosilanes and TiCl₄ begin to etch fluoride powders, which tests only an order. Over 17 cases, the energy of an atom's whole removal from one flat face in r²SCAN+rVV10 put 28 of 38 like pairs (74%) in the measured order, where the mark was 75% and chance gives 50%. Those cases rest on seven slabs, and no other ligand or sort of surface was tested. With two or more ligands on the atom, one search alone can miss a far lower form. "], "members": [{"member": "1", "note": "[Zn's share of the crystal] + Hdmae → ZnF(dmae) + HF.", "r²SCAN+rVV10": 2.5, "HSE06-D3(BJ)": 2.28, "rev-vdW-DF2": 1.91, "RPBE": 1.24, "ωB97M-V": 2.43}, {"member": "2", "note": "[Zn's share of the crystal] + 2 Hdmae → Zn(dmae)₂ + 2 HF.", "r²SCAN+rVV10": 2.41, "HSE06-D3(BJ)": 2.24, "rev-vdW-DF2": 1.91, "RPBE": 1.6, "ωB97M-V": 2.37}], "agreement": {"margin": 0.03, "all methods but RPBE": {"on_each_member's_sign": {"agree": 2, "disagree": 0}, "on_each_pair's_order": {"agree": 0, "disagree": 0, "too_close_to_tell": 1}}, "all methods": {"on_each_member's_sign": {"agree": 2, "disagree": 0}, "on_each_pair's_order": {"agree": 0, "disagree": 1}}, "HSE06-D3(BJ) against r²SCAN+rVV10": {"on_each_member's_sign": {"agree": 2, "disagree": 0}, "on_each_pair's_order": {"agree": 1, "disagree": 0}, "mean_difference": -0.195, "mean_absolute_difference_as_percent_of_the_mean_size": 7.9, "mean_absolute_difference_in_changes_between_members_as_percent_of_their_mean_size": 55.6}, "rev-vdW-DF2 against r²SCAN+rVV10": {"on_each_member's_sign": {"agree": 2, "disagree": 0}, "on_each_pair's_order": {"agree": 0, "disagree": 0, "too_close_to_tell": 1}, "mean_difference": -0.545, "mean_absolute_difference_as_percent_of_the_mean_size": 22.2, "mean_absolute_difference_in_changes_between_members_as_percent_of_their_mean_size": 100.0}, "ωB97M-V against r²SCAN+rVV10": {"on_each_member's_sign": {"agree": 2, "disagree": 0}, "on_each_pair's_order": {"agree": 1, "disagree": 0}, "mean_difference": -0.055, "mean_absolute_difference_as_percent_of_the_mean_size": 2.2, "mean_absolute_difference_in_changes_between_members_as_percent_of_their_mean_size": 33.3}, "RPBE against r²SCAN+rVV10": {"on_each_member's_sign": {"agree": 2, "disagree": 0}, "on_each_pair's_order": {"agree": 0, "disagree": 1}, "mean_difference": -1.04, "mean_absolute_difference_as_percent_of_the_mean_size": 42.2, "mean_absolute_difference_in_changes_between_members_as_percent_of_their_mean_size": 500.0}}}]}